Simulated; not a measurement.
{"formula": "MgAl10O16", "space_group": "R3m", "property": "elastic stiffness", "method": {"name": "r²SCAN, from the stresses under strains of about 1% with the atoms relaxed, at 0 K", "program": "dft", "known_error": "In our tests of r²SCAN on semiconductors and insulators without moments, the bulk modulus was typically 6% from the measured one (167 crystals), and the shear modulus 4%, mostly too high (57)."}, "notes": ["The constants are the independent ones, in Voigt's notation, with x along a and y in the plane of a and b.", "The first three moduli are a polycrystal's, as Hill's means of Reuss's and Voigt's bounds, and they give the sound speeds and the Debye temperature. The hydrostatic bulk modulus is a single crystal's, in the limit of zero pressure. The minimum conductivity is Cahill's estimate of what vibrations alone would carry in the same solid fully disordered, at high temperature, and isn't the crystal's.", "An elastically stable crystal can still have unstable vibrations.", "The remaining notes are on the crystal's structure and ground state.", "The gap in r²SCAN is typically 20 to 30% too narrow, by our tests."], "values": {"bulk_modulus_GPa": 208, "shear_modulus_GPa": 113, "young_modulus_GPa": 287, "poisson_ratio": 0.27, "elastically_stable": true, "elastic_constants_GPa": {"C11": 414, "C12": 130, "C13": 101, "C33": 385, "C44": 88.8, "C14": -39.1}, "density_g_per_cm3": 3.64, "hydrostatic_bulk_modulus_GPa": 207, "bulk_modulus_bounds_GPa": [207, 208], "shear_modulus_bounds_GPa": [104, 123], "universal_anisotropy_index": 0.93, "bulk_over_shear_modulus": 1.84, "young_moduli_along_x_y_z_GPa": [331, 331, 348], "linear_compressibilities_along_x_y_z_per_TPa": [1.5, 1.5, 1.81], "longitudinal_sound_speed_km_per_s": 9.92, "transverse_sound_speed_km_per_s": 5.57, "mean_sound_speed_km_per_s": 6.2, "debye_temperature_K": 879, "minimum_lattice_thermal_conductivity_W_per_m_K": 2.7}, "structure": {"cell": {"a": 5.659, "c": 27.115}, "sites": [["Mg", "3a", 0, 0, 0.0002], ["Al", "3a", 0, 0, 0.1186], ["Al", "3a", 0, 0, 0.3121], ["Al", "3a", 0, 0, 0.5], ["Al", "3a", 0, 0, 0.6207], ["Al", "9b", 0.1613, 0.8387, 0.8894], ["Al", "9b", 0.168, 0.832, 0.3964], ["O", "3a", 0, 0, 0.1873], ["O", "3a", 0, 0, 0.4343], ["O", "3a", 0, 0, 0.6873], ["O", "3a", 0, 0, 0.9275], ["O", "9b", 0.1542, 0.8458, 0.2675], ["O", "9b", 0.1654, 0.8346, 0.7625], ["O", "9b", 0.1659, 0.8341, 0.5236], ["O", "9b", 0.1871, 0.8129, 0.0214]], "relaxed_in": "r²SCAN", "starting_structure": "a calculated one from the Materials Project"}, "ground_state": {"method": "r²SCAN", "program": "dft", "energy_above_hull_meV_per_atom": 30, "magnetic_order": "none"}, "run_times": {"this_property": ["r²SCAN relaxation in a fixed cell for the elastic constants, 5 runs (27 atoms, 108 k-points): from 21 s (1 step) to 2.0 min (5 steps) on 4 vCPUs, summing to 6.3 min."]}}